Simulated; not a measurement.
{"formula": "RhSbS3", "space_group": "Pnma", "property": "point defect", "of": {"defect": "interstitial Sb"}, "method": {"name": "r²SCAN supercell at one k-point, searched from several starting structures in PBEsol, corrected for its size, and set against HSE06's band edges", "program": "VASP 6.6.1, with our DFT code for the band edges and the permittivity, and pydefect 0.10.1 for the correction"}, "notes": ["Charges from +5 to +1 were calculated, in a supercell of 60 atoms whose images lie 9.5 Å apart. There, at one mean-value k-point, away from Γ, VASP relaxed 19 defect structures with PBEsol, and then, with r²SCAN, the best at each charge that the defect held. A relaxation stops, often at its first step in the second functional, once it is predicted to gain under 4 meV more in the first or 8 meV in the second, and that gain is counted. One that runs out of steps may have up to 50 meV left. The size correction (after Kumagai and Oba) uses a static permittivity of 17 to 46 by axis."], "caution": "Some of these results are doubtful; see the notes after them.", "values": {"host_band_gap_eV": 1.24, "stable_charges": [3, 1], "further_charges_may_be_stable": true, "transition_levels": [{"charges": "+3/+1", "above_valence_band_eV": 0.79, "below_conduction_band_eV": 0.45}], "formation_energy_with_fermi_level_at_valence_band_top_eV": {"+5": 2.33, "+4": 1.79, "+3": 1.4, "+2": 2.3, "+1": 2.99}, "formation_energy_with_fermi_level_in_mid_gap_eV": 3.27, "growth_for_these_energies": {"favours_the_defect": "most", "chemical_potentials_from_elements_at_0_K_eV": {"Sb": -0.42}, "in_equilibrium_with": ["the phases into which the crystal would decompose, in its place", "solid RhSbS₄ from Alexandria", "solid RhSbS from the Materials Project", "solid Sb₂S₃ from the Materials Project"]}, "opposite_growth": {"chemical_potentials_from_elements_at_0_K_eV": {"Sb": -0.55}, "in_equilibrium_with": ["the phases into which the crystal would decompose, in its place", "solid RhSbS₄ from Alexandria", "solid RhSbS from the Materials Project", "solid RhS₂ (structure by analogy)"], "adds_to_formation_energy_eV": 0.13}, "capture_of_a_carrier": {"charge_before": 1, "captures": "hole", "zero_phonon_line_eV": 0.69, "relaxation_energy_eV": 0.24, "mean_phonon_energy_meV": 21, "huang_rhys_factor": 11.4, "classical_barrier_to_nonradiative_capture_eV": 0.22, "emission_peak_if_radiative_eV": 0.46, "emission_width_at_300_K_eV": 0.27}}, "structure": {"cell": {"a": 8.754, "b": 3.666, "c": 12.498}, "sites": [["Rh", "4c", 0.1637, 0.25, 0.048], ["Sb", "4c", 0.0108, 0.25, 0.6697], ["S", "4c", 0.1745, 0.25, 0.4948], ["S", "4c", 0.2989, 0.25, 0.2109], ["S", "4c", 0.4952, 0.25, 0.6014]], "relaxed_in": "r²SCAN", "starting_structure": "a calculated one from the Alexandria database"}, "ground_state": {"method": "r²SCAN", "program": "our DFT code", "energy_above_hull_meV_per_atom": 12, "magnetic_order": "none"}, "notes_on_the_results": {"notes": ["Aligned by the mean electrostatic potential, HSE06's valence-band top lies 0.34 eV below r²SCAN's, and its conduction-band bottom 0.14 eV above r²SCAN's, whose gap is 0.76 eV with the supercell's settings. These values leave out spin–orbit coupling, which hardly changes the ground state's gap. Unless it is said below, a deep level stays put while those edges move, so its depth changes by that edge's shift.", "The level (+3/+1) takes more than one electron at once (negative U), and there the charge +2 lies 0.10 eV higher.", "At a charge of +3, it has 5 S at 2.49 to 2.74 Å, 1 Rh at 2.78 Å and 1 Sb at 2.92 Å. At a charge of +1, it has 4 S at 2.49 to 2.85 Å, 1 Rh at 2.54 Å and 1 Sb at 2.96 Å.", "These energies put the crystal 12 meV per atom above its competing phases of other formulas, which is within the functional's error, so it is taken as level with them, which narrows the chemical potentials' range or fixes them. From its element at 0 K, whatever else that would form, it costs 0.42 eV less.", "At a charge of +1 the defect can capture a hole from the valence-band top, which frees 0.69 eV. The atoms then move, by 4.9 amu^½ Å in mass-weighted distance, and give 0.24 eV to phonons, so the emission peaks at 0.46 eV. Of that relaxation, 0.05 eV is the correction for the cell's size, mostly for the ions' polarisation beyond it. The motion and its forces are only those within the cell. By the forces that set off that motion, the phonons' mean energy is 21 meV, and so the Huang–Rhys factor is 11. That makes the band 0.17 eV wide at half its height in the cold, and 0.27 eV at 300 K. The two states' parabolas cross 0.22 eV up, which is the classical barrier to capture without light. Any error in HSE06's gap passes into these energies. This capture is at the level (+2/+1), 0.69 eV above the valence-band top and 0.55 eV below the conduction-band bottom. That isn't among the levels above, since the state at a charge of +2 misses being stable by 0.10 eV where it comes nearest. In that state, with one unpaired electron and 51% of the atoms' spin on one Rh, it has 5 S at 2.49 to 2.84 Å, 1 Rh at 2.68 Å and 1 Sb at 2.92 Å. Stiff modes rule the phonons' mean energy, so the Huang–Rhys factor is a lower bound. In our tests in GaN, this method's emission peaks were 0.15 to 0.9 eV too low.", "This method can miss carriers that trap themselves on low-spin Co in its oxides, so it may miss one on Rh here, and a shallow level may in truth be deep. No run was made at a negative charge, since the search stops where PBEsol shows no level of the defect's own for more electrons, so such a state isn't ruled out.", "No charge more negative than +1 was calculated. The defect may rearrange again to take more carriers, so which of those are stable isn't known.", "These numbers aren't settled, and are only for information. With the Fermi level at the valence-band top, the formation energy came out at 4.22 eV at a charge of 0. Counted from the valence-band top, the runs put the level (+1/0) at 1.23 eV.", "At a charge of +5 and +4, where it isn't stable, the last carriers may be the band's own, which only so small a cell holds near the defect. The size correction reaches 2.6 eV, so the energy at a charge of +5 and +4 is less sure. Each charge's spin was chosen at a k-point that splits degenerate levels, and in PBEsol unless another came close there, so a higher one may be the true one. Only its likeliest places were calculated, so a lower one may have been missed. Only the nearest neighbours are listed, so longer bonds may be left out.", "The remaining notes are on the crystal's structure and ground state.", "Without spin–orbit coupling, a narrow gap in r²SCAN of a compound of Sb, Te, Hg or Tl can be too wide as well as too narrow."], "on_the_method": {"known_error": "This sort of defect wasn't checked systematically, but donors' levels deeper than 0.1 eV were 0.4 eV from measured ones on average, and anion vacancies' 0.6 eV; formation energies were 0.5 eV off for Schottky and Frenkel pairs, nearly all in halides, and a like calculation of neutral oxygen vacancies was 0.8 eV off."}}, "run_times": {"this_property": ["Our DFT code, r²SCAN single point (20 atoms, 30 k-points): 11 s on 4 vCPUs (Intel Xeon).", "Our DFT code, HSE06 single point with band energies (20 atoms, 48 k-points, bands at 6 k-points): 90 s on 32 vCPUs (AMD EPYC).", "Our DFT code, HSE06 single point (20 atoms, 48 k-points): 70 s on 32 vCPUs (AMD EPYC).", "Our DFT code, r²SCAN single point with band energies (20 atoms, 48 k-points, bands at 4 k-points): 37 s on 4 vCPUs (Intel Xeon).", "Our DFT code, r²SCAN DFPT Γ-point phonons, permittivity and Born charges with their ground state (20 atoms, 60 k-points, further k-points of its own for the field's response): 1.9 min on 16 vCPUs (AMD EPYC).", "pydefect, finite-size charge corrections, 27 runs: 2 to 3 s each on 4 vCPUs, summing to 55 s.", "Its runs, timed or not, include those on the perfect crystal, and any on an element, but not those behind its hull of competing phases."]}}